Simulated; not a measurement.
{"formula": "Sr11Ru10O33", "space_group": "P-1", "property": "band gap and magnetic moments under pressure", "method": {"name": "r²SCAN, from cells of slightly less and more volume with the shape and atoms relaxed, at 0 K", "program": "dft", "known_error": "In our tests of r²SCAN on nine mostly stiff crystals without moments, the gap's dE/d ln V was on average 1.0 eV from the measured one and its dE/dP 7 meV per GPa, though a soft crystal's error per GPa can be many times that, and those tests say nothing of a magnet's slopes."}, "notes": ["The remaining notes are on the crystal's structure and ground state.", "r²SCAN can choose the wrong magnetic order, or give one to a crystal that really has none."], "caution": "Some of these results are doubtful; see the notes after them.", "values": {"gap_slope_with_pressure_meV_per_GPa": -2.2, "gap_slope_with_log_volume_eV": 0.35, "least_direct_gap_slope_with_log_volume_eV": null, "log_moment_slope_with_log_volume": 0.34, "hydrostatic_bulk_modulus_GPa": 161}, "structure": {"cell": {"a": 8.827, "b": 8.795, "c": 9.647, "alpha": 100.49, "beta": 90.21, "gamma": 113.8}, "sites": [["Sr", "1a", 0, 0, 0], ["Sr", "2i", 0.111, 0.746, 0.4557], ["Sr", "2i", 0.1875, 0.4594, 0.9074], ["Sr", "2i", 0.2883, 0.1766, 0.3775], ["Sr", "2i", 0.3679, 0.9083, 0.8022], ["Sr", "2i", 0.46, 0.6596, 0.2793], ["Ru", "2i", 0.0496, 0.3651, 0.2276], ["Ru", "2i", 0.1359, 0.0894, 0.6868], ["Ru", "2i", 0.2306, 0.8206, 0.1342], ["Ru", "2i", 0.3124, 0.5405, 0.5892], ["Ru", "2i", 0.4055, 0.2711, 0.0471], ["O", "1b", 0, 0, 0.5], ["O", "1e", 0.5, 0.5, 0], ["O", "1h", 0.5, 0.5, 0.5], ["O", "2i", 0.058, 0.8703, 0.7465], ["O", "2i", 0.0563, 0.8713, 0.2254], ["O", "2i", 0.0675, 0.6931, 0.9602], ["O", "2i", 0.1387, 0.5892, 0.6896], ["O", "2i", 0.1587, 0.6062, 0.2122], ["O", "2i", 0.1601, 0.4163, 0.4219], ["O", "2i", 0.2324, 0.3181, 0.6492], ["O", "2i", 0.2314, 0.3189, 0.1463], ["O", "2i", 0.264, 0.1942, 0.8688], ["O", "2i", 0.3071, 0.0472, 0.6016], ["O", "2i", 0.3063, 0.0305, 0.0621], ["O", "2i", 0.3682, 0.9273, 0.2998], ["O", "2i", 0.3882, 0.7442, 0.531], ["O", "2i", 0.4065, 0.7621, 0.0434], ["O", "2i", 0.4613, 0.659, 0.7689]], "relaxed_in": "r²SCAN", "starting_structure": "a calculated one from the Materials Project"}, "ground_state": {"method": "r²SCAN", "program": "dft", "energy_above_hull_meV_per_atom": 18, "band_gap_eV": 0.27, "magnetic_order": "antiferromagnetic"}, "notes_on_the_results": {"notes": ["With 1% less and more volume (steps of 0.01 in ln V), and the shape and atoms relaxed, in the same magnetic order, the pressure changes by +1.65 and −1.57 GPa, which is a bulk modulus of 161 GPa. Each 1% of volume changes a by 0.33%, b by 0.33% and c by 0.34%, and the angles too.", "The r²SCAN gap changes by −3 meV when squeezed and by +4 meV when stretched, so dE/d ln V is 0.35 eV and dE/dP is −2.2 meV per GPa.", "The least direct gap is given no slope, since the cell folds the bands of a smaller one.", "The integral of the spin density's size, which is 0.42 μB per atom, changes by −0.34% when squeezed and by +0.34% when stretched, so d ln m/d ln V is 0.34.", "A slope of under 1 eV in the volume is within the method's error, so even its sign is unsure.", "The remaining notes are on the crystal's structure and ground state.", "Without a U, the gap in r²SCAN of a compound with moments on an open d shell can be several times too narrow.", "The ground state leaves out spin–orbit coupling, which is strong on Ru, and can change or remove the moments, and with them the order and any gap."]}, "run_times": {"this_property": ["r²SCAN relaxation in a fixed cell, 9 runs (108 atoms, 40 k-points, spin-polarised): from 3.4 min (1 step) to 11 min (7 steps) on 16 vCPUs (AMD EPYC), summing to 68 min.", "r²SCAN single point with band energies, 3 runs (108 atoms, 40 k-points, bands at 76 k-points, spin-polarised): 6.1 to 7.9 min each on 16 vCPUs (AMD EPYC), summing to 22 min.", "Together these used 24 vCPU-hours."]}}